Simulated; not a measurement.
{"formula": "Zn3BeSe4", "space_group": "I-42m", "property": "self-trapping of a carrier as a small polaron", "of": {"carrier": "hole"}, "method": {"name": "r²SCAN supercell at one k-point, searched from several distortions in PBEsol, with the carrier's self-interaction avoided by taking its energy from an orbital of the distorted, neutral cell and its forces from a run with a twentieth of it", "program": "VASP 6.6.1, with our DFT code for the permittivities", "known_error": "In 34 cases in oxides and halides, of which only three were free holes, it agreed with measurement on whether a carrier traps itself."}, "notes": ["The supercell has 48 atoms, and its images lie 10.4 Å apart. In that cell, at one mean-value k-point, away from Γ, VASP relaxed three starting distortions with PBEsol, in which none bound the hole, and then the likeliest of them with r²SCAN. In r²SCAN, at that k-point, the undistorted cell's highest filled orbital is 80% on Se and 19% on Zn, counting only what lies within spheres about the atoms.", "The remaining notes are on the crystal's structure and ground state.", "The gap in r²SCAN is typically 20 to 30% too narrow, by our tests."], "caution": "Some of these results are doubtful; see the notes after them.", "values": {"trapping_energy_eV": 0.0}, "structure": {"cell": {"a": 5.542, "c": 11.049}, "sites": [["Zn", "2a", 0, 0, 0], ["Zn", "4d", 0, 0.5, 0.25], ["Be", "2b", 0, 0, 0.5], ["Se", "8i", 0.2342, 0.2342, 0.3815]], "relaxed_in": "r²SCAN", "starting_structure": "a calculated one from the Alexandria database"}, "ground_state": {"method": "r²SCAN", "program": "our DFT code", "energy_above_hull_meV_per_atom": 10, "magnetic_order": "none"}, "notes_on_the_results": {"notes": ["No self-trapped hole was found. From the likeliest starting structure it spread too far to count as localised in both functionals, even when the forces that it exerts on the atoms were artificially increased. So the trapping energy is given as 0. A large polaron, wider than the cell, isn't ruled out.", "A starting distortion around a single atom was calculated for Se, and for no other element. The valence-band top is mixed with Zn's 3d levels, which r²SCAN puts too high. That favours a free hole, so a hole that would trap itself may have been missed."]}, "run_times": {"this_property": ["Our DFT code, r²SCAN single point (8 atoms, 75 k-points): 7 s on 4 vCPUs (AMD EPYC).", "Our DFT code, r²SCAN DFPT Γ-point phonons, permittivity and Born charges with their ground state (8 atoms, 5×5×5 k-mesh, further k-points of its own for the field's response): 26 s on 16 vCPUs (AMD EPYC)."]}}